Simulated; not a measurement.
{"material": "amorphous Hf₃₆Nb₂₉Y₂₉Si₆ oxide", "nominal_atomic_percent": {"Hf": 12.0, "Nb": 9.67, "O": 66.67, "Si": 2.0, "Y": 9.67}, "how_its_cells_were_made": "The learned potential PET-MAD-S 1.6 cooled 6 melts of about 100 atoms (starting temperature 4300 to 4500 K) at 95 to 99 K/ps, with its pressure corrected to DFT's, to 45% of their starting temperature, and then to 300 K in a few ps. VASP, in r²SCAN+rVV10 without spin, then relaxed each glass's atoms and volume at 0 K. Springs kept the hot anions from pairing. So fast a quench leaves more disorder than a real glass has, and the composition may really crystallise or unmix.", "cell": "Number 5 of 6. One cell's values scatter about the glass's.", "atoms_in_the_cell": {"Hf": 12, "Nb": 10, "O": 68, "Si": 2, "Y": 10}, "structure": {"method": "A learned potential's quench, last relaxed in r²SCAN+rVV10 by our DFT code.", "cubic_cell_side_angstrom": 10.948, "positions_angstrom": {"Hf": [[10.73, 1.62, 3.55], [5.01, 1.86, 10.07], [2.27, 7.43, 4.19], [4.16, 7.97, 9.89], [8.76, 9.52, 2.49], [9.16, 0.4, 8.78], [2.83, 0.22, 4.61], [0.23, 0.72, 0.55], [10.07, 6.7, 4.61], [4.72, 6.2, 6.78], [6.56, 4.88, 10.22], [3.3, 10.21, 1.55]], "Nb": [[0.92, 7.79, 1.27], [6.11, 0.4, 4.2], [0.61, 9.86, 6.23], [10.27, 3.44, 6.81], [0.65, 4.46, 2.31], [1.19, 9.1, 9.52], [6.85, 9.86, 10.72], [6.97, 7.95, 4.84], [6.52, 2.32, 7.27], [5.83, 7.19, 1.52]], "O": [[6.42, 3.11, 9.06], [2.04, 5.45, 3.07], [10.02, 5.09, 3.16], [8.3, 3.96, 0.03], [1.01, 3.24, 3.79], [7.49, 10.73, 1.61], [8.6, 7.67, 3.46], [3.98, 0.87, 0.56], [3.44, 3.05, 9.46], [5.74, 8.23, 6.21], [10.64, 8.62, 5.29], [5.53, 3.28, 0.53], [5.88, 1.57, 2.79], [5.1, 6.39, 10.7], [3.05, 9.71, 9.4], [2.63, 8.29, 2.29], [4.84, 0.06, 5.56], [7.48, 9.91, 4.32], [7.51, 8.37, 0.99], [6.66, 0.77, 10.5], [6.82, 4.13, 3.01], [1.1, 8.47, 7.73], [1.16, 3.52, 6.81], [8.4, 9.7, 9.77], [9.42, 1.35, 10.71], [2.98, 2.1, 5.07], [10.93, 2.69, 1.55], [1.19, 2.1, 10.31], [2.46, 9.14, 5.18], [6.28, 5.81, 4.95], [9.56, 4.98, 5.69], [3.8, 7.53, 7.96], [8.43, 7.33, 5.94], [10.1, 8.54, 1.31], [2.38, 0.07, 6.84], [8.83, 2.09, 3.08], [4.32, 10.54, 3.24], [3.16, 5.02, 7.16], [1.31, 4.6, 9.7], [10.95, 7.78, 10.13], [5.0, 3.11, 6.62], [5.95, 8.05, 3.25], [6.05, 5.56, 8.12], [2.15, 0.75, 2.57], [7.92, 3.58, 6.88], [1.03, 6.31, 5.55], [10.17, 4.96, 8.19], [0.12, 10.66, 9.65], [1.39, 9.85, 0.68], [7.51, 0.73, 7.76], [4.41, 3.91, 3.93], [6.91, 1.72, 5.25], [7.13, 5.92, 1.15], [5.71, 9.23, 9.27], [0.24, 5.94, 0.95], [10.26, 10.95, 2.31], [3.73, 6.4, 4.99], [0.7, 0.22, 4.79], [2.46, 3.74, 1.01], [2.33, 7.62, 10.66], [10.19, 10.6, 7.21], [9.92, 2.28, 8.28], [9.96, 2.29, 5.37], [4.92, 8.93, 0.75], [0.45, 7.47, 3.14], [4.82, 1.03, 8.21], [4.89, 5.92, 2.51], [8.04, 6.19, 9.59]], "Si": [[2.17, 3.43, 10.4], [5.59, 4.96, 3.64]], "Y": [[8.18, 3.55, 4.51], [3.93, 2.56, 2.22], [4.33, 9.88, 7.41], [8.16, 5.79, 7.47], [7.57, 2.19, 1.3], [9.05, 6.74, 0.41], [3.1, 2.21, 7.3], [10.19, 3.51, 10.08], [1.34, 5.95, 7.9], [2.52, 4.37, 5.01]]}}, "density": {"method": "The volume that VASP's r²SCAN+rVV10 gave after the learned potential's quench.", "known_error": "It was 4% from the measured density (root mean square) in 45 oxide glasses and dense films.", "g_per_cm3": 6.46}, "thermal_conductivity": {"method": "Calculated by the harmonic theory of Allen and Feldman, in r²SCAN+rVV10 without spin, by our plane-wave PAW DFT code. That relaxed the cell's atoms again at its volume, to 0.003 eV/Å, and found its force constants by perturbation theory, at 500 eV and Γ. They were interpolated to 4×4×4 wavevectors, with the long-ranged forces of the Born charges. A mode's diffusivity sums its couplings to the others by the heat flux, and we gave that sum's delta function a Gaussian's standard deviation of 1.1 meV, which is four spacings of the lower half of the modes. The modes have Bose–Einstein statistics, and the structure is frozen at every temperature. Anharmonicity, the long free paths of sound waves, any electrons' heat and a film's interfaces are left out.", "known_error": "It usually reads low, and it failed its check on films. For about 55 bulk oxide glasses at room temperature, it gave a median 0.8 of the measured value, and 0.65 to 1.1 for eight in ten. About a quarter of those were measured as diffusivities, which we multiplied by our own heat capacities. For 19 oxide and nitride films the median was 0.8 too, but that range was 0.5 to 1.6, and it predicted the changes between one laboratory's films no better than assuming none. In–Zn and In–Ga–Zn oxides read 0.45 to 0.75, and no oxide of Hf or Zr could be checked. Other temperatures are nearly unchecked, and the cold values can be much lower still, as Si₃N₄'s was at 100 K.", "at_300_k_w_per_m_k": 0.818, "along_x_y_and_z_at_300_k_w_per_m_k": [0.767, 0.781, 0.906], "by_temperature_w_per_m_k": {"100 K": 0.404, "150 K": 0.561, "200 K": 0.676, "250 K": 0.759, "300 K": 0.818, "400 K": 0.892, "500 K": 0.934, "600 K": 0.959}}, "dielectric_response": {"method": "Perturbation theory in r²SCAN+rVV10 by our DFT code, on a shifted 2×2×2 mesh, with the ions' part from the harmonic modes at Γ. One soft mode can dominate that part in a cell.", "known_error": "These weren't themselves checked against measurements. In 356 oxide cells both constants were a median 2% above those of a method in VASP, whose static constant erred by about 25% against measured oxides. That one was 1.6 to 1.8 times too high for five of nine films with much La or Zr, and only 0.4 to 0.6 of the four highest measured constants, those of Nb₂O₅, SrTa₂O₆, LaLuO₃ and a bismuth borate.", "electronic_dielectric_constant": 4.37, "static_dielectric_constant": 23.0, "mean_born_charges_e": {"Hf": 5.17, "Nb": 5.8, "O": -2.45, "Si": 3.47, "Y": 3.98}}, "run_times": ["r²SCAN+rVV10 relaxation, perturbation theory with a field and Allen–Feldman sums in our DFT code (102 atoms): 869 s on 16 vCPUs (AMD EPYC)."]}